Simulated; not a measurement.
{"formula": "BiSBr", "space_group": "Pnma", "property": "the band gap in the modified Becke–Johnson potential, a semilocal stand-in for a hybrid", "method": {"name": "the mBJ potential, starting from the crystal as relaxed in r²SCAN+rVV10", "program": "VASP 6.6.1", "run_in": "mBJ", "in_general": "Tran and Blaha's potential (2009) is made for gaps. It is self-consistent on the ground state's structure and magnetic order, without spin–orbit coupling. In our tests against measured gaps, it erred by 0.2 eV without bias for 29 common s–p semiconductors, where r²SCAN was 0.55 too low. mBJ averaged 0.7 too low for wide-gap insulators, 0.4 for empty d shells and 1.3 for copper(I). Open d shells can be far off. VASP gives the potential and its levels, and our own scripts find the band edges.", "caveats": ["The authors of mBJ fitted its two parameters to the measured band gaps of 23 solids, and this crystal may have been among them."]}, "values": {"band_gap_in_mBJ_in_eV": 2.61, "excess_of_the_least_direct_gap_over_the_band_gap_in_mBJ_in_eV": 0.09}, "structure": {"cell": {"a": 8.23, "b": 4.06, "c": 9.821}, "sites": [["Bi", "4c", 0.1366, 0.25, 0.132], ["S", "4c", 0.3344, 0.25, 0.4483], ["Br", "4c", 0.0106, 0.25, 0.6742]], "relaxed_in": "r²SCAN+rVV10", "starting_structure": "a calculated one from the Materials Project"}, "notes_on_the_results": {"notes": ["Band gap in mBJ, by VASP, on the structure that r²SCAN+rVV10 gave: 2.61 eV, indirect, from a point near k = (0, 0.19, 0) to a point near k = (0.21, 0, 0.32). The least direct gap is 2.70 eV, at Γ. Here k is in the reciprocal axes of the conventional cell.", "The potential's strength c, which follows from the cell's mean of |∇ρ|/ρ, is 1.26. Becke and Johnson's own potential has c = 1.", "Band gap in r²SCAN+rVV10 itself, by our DFT code in the ground state: 2.27 eV, indirect, from a point near k = (0, 0.19, 0) to a point near k = (0.22, 0, 0.36)."]}, "run_times": {"this_calculation": ["VASP, mBJ ground state and band-edge search (12 atoms, 36 k-points): 20 min on 16 vCPUs (AMD EPYC)."]}}